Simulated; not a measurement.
{"formula": "C9H8BrN3O", "space_group": "P-1", "property": "effective masses", "method": {"name": "r²SCAN+rVV10 without spin–orbit coupling or phonons, as the bare bands' conductivity masses, averaged over each edge's carriers at 300 K", "program": "The DFT code and BoltzTraP2 26.3.1"}, "notes": ["A carrier's mass is the harmonic mean over directions.", "The distance to the next band is the least at one k-point, among the states within 0.1 eV of the edge.", "A density-of-states mass gives the effective density of states at 300 K, and can lie under the conductivity mass where a band isn't parabolic.", "Values are capped at 50 mₑ. A heavier mass is only rough, and the interpolation's noise can make it far too light.", "Coordinates of k are in the reciprocal axes of the conventional cell.", "The remaining notes are on the crystal's structure and ground state.", "In a crystal of molecules, the gap in r²SCAN+rVV10 was typically 35 to 45% narrower than by G₀W₀ in our tests."], "structure": {"cell": {"a": 3.827, "b": 8.692, "c": 13.866, "alpha": 94.4, "beta": 96.48, "gamma": 96.09}, "sites": [["C", "2i", 0.0172, 0.3413, 0.234], ["C", "2i", 0.0013, 0.8085, 0.735], ["C", "2i", 0.0937, 0.0702, 0.2048], ["C", "2i", 0.1193, 0.3692, 0.1434], ["C", "2i", 0.1311, 0.8452, 0.6418], ["C", "2i", 0.201, 0.0967, 0.1149], ["C", "2i", 0.1946, 0.7142, 0.5701], ["C", "2i", 0.2081, 0.2458, 0.0848], ["C", "2i", 0.3258, 0.7775, 0.4804], ["H", "2i", 0.0492, 0.3658, 0.4492], ["H", "2i", 0.055, 0.563, 0.7206], ["H", "2i", 0.0795, 0.9544, 0.2291], ["H", "2i", 0.1244, 0.4841, 0.1182], ["H", "2i", 0.1345, 0.8454, 0.4439], ["H", "2i", 0.2763, 0.0027, 0.0687], ["H", "2i", 0.3862, 0.6446, 0.6053], ["H", "2i", 0.4281, 0.145, 0.5007], ["O", "2i", 0.1871, 0.9801, 0.6227], ["N", "2i", 0.3835, 0.6442, 0.4129], ["N", "2i", 0.3863, 0.3112, 0.7342], ["N", "2i", 0.5032, 0.6765, 0.3379], ["Br", "2i", 0.3327, 0.2797, 0.9593]], "relaxed_in": "r²SCAN+rVV10", "starting_structure": "a measured one from the Crystallography Open Database"}, "values": {"electron_mass_mₑ": 11, "electron_masses_by_direction_mₑ": {"along a": 4.4, "at 2° from the normal to the ab plane": 37, "at 3° from the normal to the ac plane": "over 50"}, "electron_density_of_states_mass_mₑ": 8.0, "effective_density_of_conduction_states_at_300_K_per_cm3": 5.7e+20, "conduction_bottom_at": "zone-boundary point k = (0.5, 0, −0.5)", "distance_to_the_next_conduction_band_eV": 0.02, "hole_mass_mₑ": 17, "hole_masses_by_direction_mₑ": {"at 25° from [10−1]": 14, "at 34° from [1−11]": 17, "at 29° from [111]": 24}, "hole_density_of_states_mass_mₑ": 13, "effective_density_of_valence_states_at_300_K_per_cm3": 1.1e+21, "valence_top_at": "near k = (0.09, −0.52, 0.08)", "distance_to_the_next_valence_band_eV": 0.0}, "ground_state": {"method": "r²SCAN+rVV10", "program": "dft", "energy_above_hull_meV_per_atom": 375, "magnetic_order": "none"}, "notes_on_the_results": {"notes": ["Electrons, whose edge lies at the zone-boundary point k = (0.5, 0, −0.5): 4.42 mₑ along a, 36.6 at 2° from the normal to the ab plane and 52 at 3° from the normal to the ac plane, with a harmonic mean of 11.0. Their density-of-states mass, with all bands and valleys, is 7.98 mₑ. At the edge's own wavevector, the next band lies 0.04 eV higher. Among the states within 0.1 eV of the edge, that vertical distance falls to about 0.02 eV.", "The remaining notes are on the crystal's structure and ground state.", "Its volume ends 5% smaller than in the measured structure from which it began. The calculation leaves out thermal and zero-point expansion."], "on_the_method": {"known_error": "We have no test on crystals of molecules or on bands as narrow as its electrons' and holes', whose masses depend strongly on the functional, and whose real carriers often hop as small polarons."}}, "run_times": {"this_property": ["r²SCAN+rVV10 single point with band energies, 6 runs (44 atoms, 24 k-points): from 10 s (bands at 1 k-point) to 43 s (bands at 320 k-points) on 16 vCPUs, summing to 2.4 min.", "BoltzTraP2, band interpolation and Boltzmann transport (44 atoms, 10 bands, 348 irreducible k-points): 9 s on 4 vCPUs (AMD EPYC).", "Together these used 40 vCPU-minutes."]}}